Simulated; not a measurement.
{"formula": "ZrPd2Ag", "space_group": "Pmmn", "property": "optical response and colour of a metal", "method": {"name": "r²SCAN", "program": "dft", "known_error": "In our tests on 21 metals, its reflectance near 633 nm missed the measured one by 4 percentage points in the median, but by 19 to 28 in copper, TiN and AuAl₂, and in an earlier test by 38 in VN."}, "notes": ["The spectrum is that of independent particles, without local fields or spin–orbit coupling. The free electrons' damping isn't calculated, but taken as 0.1 eV. The transitions between bands are smeared by 0.1 eV, and their lifetimes, which would smooth peaks and dips, are left out.", "A reflectance is a flat surface's at normal incidence, and the colour is that of its mirror reflection in daylight. They and ε are means over polarisations. The film is free-standing and has that mean ε, and the sunlight is AM1.5G. The sphere is far smaller than the wavelength, and a value for a range is a mean over photon energy.", "r²SCAN puts the filled d bands of Ag too high, so any transitions from them begin too low, in a true metal by some tenths of an eV.", "The lowest plasmon is taken as the first energy at which ε₁ rises through zero with an ε₂ under 2, or under 5 if that zero is sharp. The strongest peak of energy loss can lie far higher. Over 8 eV ε₁ often grazes zero, so the plasmon can be many eV wide, and another zero could have counted. Its energy hasn't been tested against measurement."], "structure": {"origin_choice": 2, "cell": {"a": 4.732, "b": 5.759, "c": 4.92}, "sites": [["Zr", "2a", 0.25, 0.25, 0.1729], ["Pd", "4e", 0.25, 0.5002, 0.6783], ["Ag", "2b", 0.25, 0.75, 0.1878]], "relaxed_in": "r²SCAN", "starting_structure": "a calculated one from the Alexandria database"}, "values": {"unscreened_plasma_energy_of_free_electrons_eV": 4.65, "least_unscreened_plasma_energy_over_polarisations_eV": 3.61, "polarisation_of_plasmon_and_onset": "along b", "lowest_plasmon_eV": 9.33, "interband_onset_eV": null, "reflectance_percent": {"450 nm": 53, "550 nm": 50, "633 nm": 48, "650 nm": 48}, "permittivity_at_633_nm": {"ε1": 10, "ε2": 17}, "interband_ε2": {"0.5 eV": 33, "0.75 eV": 31, "1 eV": 24, "1.25 eV": 17, "1.5 eV": 13, "2 eV": 17, "3 eV": 17, "5 eV": 10}, "colour_CIELAB": {"L*": 76, "a*": -1, "b*": -2, "C*": 2}, "sunlight_absorbed_by_an_opaque_piece_percent": 46, "daylight_through_a_10_nm_film_percent": 22, "width_of_hyperbolic_range_eV": 0.0, "absorption_of_a_small_sphere_in_water_um2_per_um3": {"400 to 700 nm": 12, "700 to 1350 nm": 6.9}, "mean_interband_ε2_from_800_to_2500_nm": 24}, "ground_state": {"method": "r²SCAN", "program": "dft", "energy_above_hull_meV_per_atom": 42, "magnetic_order": "none"}, "notes_on_the_results": {"notes": ["The free electrons' plasma energy is 4.65 eV (5.1 along a, 5.1 along b and 3.6 along c). The plasmon is given for light polarised along b, where the crystal conducts best. That polarisation's ε₁ first rises through zero at 0.95 eV, but with an ε₂ of 30 that is too damped to count as a plasmon. The lowest zero that is sharp, or has little loss, is the plasmon at 9.33 eV.", "Up to 8 eV, the mean ε₂ of the transitions between bands has a local peak of 22 at 2.5 eV. For light polarised along b, the ε₂ of the transitions between bands is already over 1 at 0.3 eV, the lowest energy that is looked at, so no onset is given. A clear window, in which it stays under 1 just above the plasmon, is looked for only where the plasmon lies under 5 eV.", "At 633 nm, by axis, ε is 10 + 15i along a, −0.91 + 19i along b and 21 + 16i along c. Depending on the polarisation, it reflects 43% along a, 54% along b and 48% along c, a contrast of 10 points by the unrounded values.", "Between 0.5 and 5 eV, a small sphere of it in water absorbs with its most prominent peak at 1.44 eV, where its cross-section for each volume is 9.6 μm² per μm³ and ε is −3.0 + 9.9i for the polarisation that absorbs most. By 5 eV that cross-section has risen further, to 54. The sphere's plasmon needs ε₁ near −3.5 and a small ε₂.", "From 2.72 eV to 3.48 eV, ε₁ is negative for one polarisation and positive for another, and that is the widest of several such stretches. But to count as hyperbolic it has to be larger in size than ε₂ in both, and no such range is 0.05 eV wide. Within that stretch it comes nearest at 2.92 eV, where ε is −0.71 + 18i along a, 2.3 + 14i along b and −2.9 + 21i along c."]}, "run_times": {"this_property": ["r²SCAN single point with independent-particle optics (8 atoms, 480 k-points, 240-point k-mesh for the optics, 141 bands, k·p interpolation between the k-points): 1.9 min on 4 vCPUs (AMD EPYC)."]}}